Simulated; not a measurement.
{"defect": "a vacancy of O", "passivant": "2 H", "place": "3.1 Å into the amorphous Al₂O₃ from interface 1, β-Ga₂O₃(-201) under amorphous Al₂O₃", "stack": "amorphous Al₂O₃ on β-Ga₂O₃(-201)", "series": ["the passivants of one O vacancy (at O211, a vacancy of O) in a stack of amorphous Al₂O₃ on β-Ga₂O₃(-201), by the passivant", "2 H at the O vacancy of amorphous Al₂O₃ in a stack of amorphous Al₂O₃ on β-Ga₂O₃(-201), by its depth at interface 1, β-Ga₂O₃(-201) under amorphous Al₂O₃"], "model": "The clean cell has 270 atoms and is 10.6 × 10.6 Å in the plane. It repeats 14 Å of β-Ga₂O₃ and 11 Å of amorphous Al₂O₃, with no vacuum. The periodic stack has 14 Å of β-Ga₂O₃(-201), at its own lattice, and 11 Å of amorphous Al₂O₃, with two abrupt interfaces and no hydrogen. The glass was melted and quenched between the crystal's faces, with springs to keep the crystal whole, on the learned potential NEP89, and then annealed on the learned potential PET-MAD, while a restraint kept the layers from polarising along the normal. This one was chosen from 8 that r²SCAN relaxed, by their energies, gaps, built-in fields and odd coordinations. r²SCAN aged it by keeping whichever of 350 local disturbances lowered it, and relaxed its atoms and its period. It keeps a mean in-plane tension of 4 GPa, the interfaces' own included. It is one model of many possible local structures. The Al₂O₃ has partly ordered, following the crystal, with its O in five planes, so it is no true glass, though its band edges are taken as the glass's.", "method": "Plane-wave PAW DFT in our DFT code, with waves that fade out about a cutoff of 510 eV and end at 561, the one k-point (¼, ¼, ¼) and 0.01 eV of Gaussian smearing. The meta-GGA r²SCAN and the screened hybrid HSE06 each relaxed all the atoms, at a fixed lattice. The learned potential PET-MAD, which knows no charge, relaxed 44 starts of the bare defect and 102 with the passivant, and proposed their forms. Rough neutral single points, and then the relaxed states' orbitals, suggested which charges could be stable with the Fermi level between about 0.4 and 5.8 eV on HSE06's scale below. No charge past ±4 was tried, nor past ±2 in a cell that differs from the clean one only by an O atom or an added H. r²SCAN relaxed the likeliest forms, and any that were built by rule, with the charge +2, +1 or 0 when bare and +4, +3, +2 or 0 with the passivant. In each charge that the bare defect or the passivated one held, it also relaxed any new form among the lowest two that another learned potential found from those forms and 32 or more distortions. For the bare and the passivated defect that search had two rounds, whose starts and forms are counted together, repeats included. The second had more and other distortions, and handed up to twice as many forms to r²SCAN. In the end, in the model of the images, one Gaussian and its dipole were replaced, unless that gave a lower energy, by three Gaussian charges of either sign, at the defect's centre and 4 Å above and below it, which add up to its own and are fitted to the far atoms' potential. The forms were then ranked again. HSE06 relaxed the lowest of them, and further starts. Each charge's lowest state was then solved again with a free spin and a search for lower electronic states. A charge counts only if it stays at the defect, and its periodic images are removed by this study's own solution of Komsa and Pasquarello's model for layered dielectrics. The single points are only of the charges that HSE06 holds. So small a cell can't show a shallow level. A layer's band edges are calculated apart, in the same functional on a k-mesh, and lined up by the potential at its inner atoms. They are the bulk material's, and lack a thin layer's confinement, though a monolayer's are those of the lone sheet. A crystal's have r²SCAN's shift from spin–orbit coupling, which nothing else has, and a glass's lie in the tails of its bands. No energy has vibrations or temperature.", "known_errors": "Against 10 measured activation energies of H₂'s reaction with dangling bonds and of the H's loss, with zero-point terms, HSE06 was 0.35 eV off on average (16% of their size). That missed our marks, but beat predicting no change between like cases. The others' mean misses were: HISS 0.36 eV (17%), r²SCAN 0.39 eV (18%). At the Si and Ge of a channel, its barriers counted from H₂ in the gas were on average 0.33 eV too low (21%), and its energies to free an H atom 0.48 eV too high (18%). Some of the measured barriers count from H₂ dissolved in the oxide, which could move that first error by 0.1 eV (6%) either way. Those are all in Si, SiGe, SiC or SiO₂, and no other material's, passivant's or step's energy was checked. r²SCAN's anharmonic X–H stretches were on average 2.6% from 12 measured ones, some of them on free surfaces. That failed our check, as it did no better between like cases than predicting no change. Against 10 measured levels of dangling bonds at Si and SiC under SiO₂, HSE06 was 0.58 eV off on average (28% of the gap). That failed our check, as it did no better between like cases than predicting no change. On Si its +1/0 levels were on average 0.31 eV too low (28%), and its 0/−1 levels 0.13 eV too high (12%). On SiC those of a C adatom over a second-layer C, which may not be the measured centre, were 2.01 eV too high (62%). Against 46 measured levels of main-group defects in bulk crystals, placed in the middle of such stacks' channels, HSE06 gave a value for 43, and was 0.13 eV off on average (7% of the gap). That missed our marks, but beat predicting no change between like cases. Against 24 measured levels of transition metals placed likewise, HSE06 was 0.18 eV off on average (13% of the gap). That passed our check. Against 9 measured levels in insulators, which are less surely assigned, HSE06 gave a value for 7, and was 0.54 eV off on average (8% of the insulator's calculated gap), mostly too low. That missed our marks, but beat predicting no change between like cases. Against 36 measured valence offsets at insulators, HSE06 was 0.73 eV off on average (36% of their size), mostly too low. That missed our marks, but beat predicting no change between like cases. HSE06's isotropic hyperfine couplings were a median of 22% from 9 measured ones. That missed our marks, but beat predicting no change between like cases. This stack's HSE06 barrier for holes from β-Ga₂O₃ into amorphous Al₂O₃, as a mean over its interfaces, is 0.77 eV (14% of the latter layer's calculated gap) under the median of 3 laboratories' measurements, which span 0.8 eV. A 4×4 k-mesh moved r²SCAN's formation energies of seven defects by up to 0.03 eV (about 1%) in a stack on Si that is 12 Å wide, and a Si vacancy's by 0.18 eV (about 5%) in one of 11 Å. The search for forms had one round unless the method says two, and it can miss a lower one, above all in a glass. After one round, a harder search put some charge over 0.1 eV lower in r²SCAN in 18 of 70 random defects, by 0.55 eV on average (19% of those formation energies) and up to 1.3. After two, a third round did so in 8 of 50 others, by 0.47 eV on average (23% of those formation energies) and up to 1.0. A state with fewer than two unpaired electrons had our DFT code's light search for lower electronic states, and its standard one lowered none of 180 such states. In 139 defects, VASP's r²SCAN levels on the same structures differed by 0.02 eV on average (0.8% of the first layer's HSE06 gap). In 73 cases drawn at random, a wider search from another seed found a passivated form over 0.1 eV lower in r²SCAN for 21, by up to 3.44 eV (74% of its binding energy). In 69 cases, VASP's r²SCAN binding energy on the same structures differed by 0.03 eV on average (0.5%).", "notes": ["In HSE06's charge +4 the passivant has left the vacancy's neighbours, and bonds only to O248 and O261. That charge's energies and levels are those of the open vacancy with the passivant beside it.", "The lone interstitial: In HSE06's charge +1 it brings the new bonds Al183–O269, Al186–O234, Al186–O248 and O226–H271.", "In HSE06 the valence band of amorphous Al₂O₃ reaches into the gap of β-Ga₂O₃, to 0.68 eV, so a level or a Fermi level under that lies in that band.", "At a level outside the gap of β-Ga₂O₃, one of the two charges would in time give its carrier to those bands. It stays at the defect here, since this thin cell's gap is wider or its own atoms hold it.", "Bare: No vacancy was annealed. An ionic glass can close up around an ionised one, so charge +2 may reach lower forms, which would raise its levels. In two bulk cells of amorphous IGZO, anneals gained 0.5 to 0.9 eV, though much of that may have been the glass's own ageing.", "Bare: The defect may have further levels in its own layer's wider gap, since a charge whose orbital lies in the bands of β-Ga₂O₃ can't be kept on it here.", "With the passivant: In charge +2 the atoms ended in different forms in HSE06 and r²SCAN, so part of their difference is one of structure.", "With the passivant: The defect may have further levels in its own layer's wider gap, since a charge whose orbital lies in the bands of β-Ga₂O₃ can't be kept on it here.", "With the passivant: In charge +4 it lies 4.3 Å into the amorphous Al₂O₃ from interface 1, β-Ga₂O₃(-201) under amorphous Al₂O₃.", "With the passivant: In charge +3 it lies 4.4 Å into the amorphous Al₂O₃ from interface 1, β-Ga₂O₃(-201) under amorphous Al₂O₃.", "With the passivant: In charge +2 it lies 4.2 Å into the amorphous Al₂O₃ from interface 1, β-Ga₂O₃(-201) under amorphous Al₂O₃."], "conventions": "Edges, levels and orbitals count from each functional's own valence edge of β-Ga₂O₃, where that layer comes nearest to the bare defect, though a lone interstitial inside that layer counts from the edge at its own place. A built-in field makes that edge vary with depth, which moves any energy that changes the charge. A binding energy is what it takes to remove the passivant, and a reaction energy is negative where passivation gives energy off. An energy at an edge or at mid-gap has the Fermi level there in β-Ga₂O₃, and each defect in its lowest held charge. Atoms keep their numbers in the clean stack, added ones follow those, and z runs across the layers. Each near atom is at its periodic image nearest the defect, so a bond may cross the cell's edge. An IAO charge is an atom's charge in our DFT code's intrinsic atomic orbitals.", "band_edges_eV": {"HSE06": {"β-Ga₂O₃": {"valence": 0.0, "conduction": 4.19}, "amorphous Al₂O₃": {"valence": 0.68, "conduction": 6.12}}, "HISS": {"β-Ga₂O₃": {"valence": 0.0, "conduction": 5.35}, "amorphous Al₂O₃": {"valence": 0.74, "conduction": 7.24}}, "TASK": {"β-Ga₂O₃": {"valence": 0.0, "conduction": 4.22}, "amorphous Al₂O₃": {"valence": 0.72, "conduction": 6.84}}, "r²SCAN": {"β-Ga₂O₃": {"valence": 0.0, "conduction": 3.02}, "amorphous Al₂O₃": {"valence": 0.66, "conduction": 5.04}}, "G₀W₀ from HSE06, in the bulk crystal, on HSE06's scale, with no like correction to the defect's levels": {"known_error": "G₀W₀'s edges aren't shown to be better than the hybrids'. It has no vertex terms or vibrations, its gap of Si is 1.41 eV, or 26% over the 1.12 measured at room temperature, and a start from r²SCAN made seven crystals' gaps 6 to 15% narrower.", "β-Ga₂O₃": {"valence": -1.09, "conduction": 4.38}}}, "binding_energy_eV": {"against 2 free H atoms": {"with both in charge +2": {"HSE06": 4.69, "HISS": 4.63, "r²SCAN": 4.87}, "at the valence edge": {"HSE06": 10.3, "HISS": 11.78, "r²SCAN": 8.51}, "at mid-gap": {"HSE06": 6.11, "HISS": 6.42, "r²SCAN": 5.49}, "at the conduction edge": {"HSE06": 4.69, "HISS": 4.63, "r²SCAN": 4.87}}, "against 2 separate atoms of interstitial H, as found at one place 5.3 Å into the amorphous Al₂O₃": {"at the valence edge, where HSE06 gives that the charge +1": {"HSE06": -2.32, "r²SCAN": -2.31}, "at mid-gap, where HSE06 gives that the charge +1": {"HSE06": -2.32, "r²SCAN": -2.31}, "at the conduction edge, where HSE06 gives that the charge +1": {"HSE06": 0.45, "r²SCAN": 0.1}}}, "reaction_energy_at_mid-gap_eV": {"exchanging atoms with H₂ molecules": {"HSE06": -1.58, "HISS": -1.9, "r²SCAN": -0.82}}, "effect on the gap of β-Ga₂O₃": {"bare, it has the charge +2 across the gap, as a fixed charge or an ionised donor; with the passivant, it has a deep level in the gap, but in charge +4 the passivant has left the vacancy": ["HSE06", "HISS", "r²SCAN"], "bare, it has a deep level in the gap; with the passivant, it has a deep level in the gap, but in charge +4 the passivant has left the vacancy": ["TASK"]}, "lowest_held_charges_as_the_Fermi_level_rises_through_that_gap": {"bare": {"HSE06": ["+2"], "HISS": ["+2"], "TASK": ["+2", "0"], "r²SCAN": ["+2"]}, "passivated": {"HSE06": ["+4", "+2"], "HISS": ["+4", "+2"], "TASK": ["+4", "+2"], "r²SCAN": ["+4", "+2"]}}, "charge_transition_levels_eV": {"bare": {"+2/+1, which are never the lowest together in HSE06": {"HSE06": 4.98, "HISS": 5.85, "TASK": 4.46, "r²SCAN": 4.03}, "+2/0": {"HSE06": 4.64, "HISS": 5.51, "TASK": 4.13, "r²SCAN": 3.75}, "+1/0, which are never the lowest together in HSE06": {"HSE06": 4.29, "HISS": 5.16, "TASK": 3.8, "r²SCAN": 3.48}}, "passivated": {"+4/+3, which are never the lowest together in HSE06": {"HSE06": 4.54, "HISS": 5.31, "TASK": 3.85, "r²SCAN": 3.48}, "+4/+2": {"HSE06": 2.81, "HISS": 3.58, "TASK": 1.72, "r²SCAN": 1.82}, "+3/+2, which are never the lowest together in HSE06": {"HSE06": 1.07, "HISS": 1.84, "TASK": -0.42, "r²SCAN": 0.16}}}, "agreement_of_the_functionals": {"spread_of_the_binding_energy_at_mid-gap": "0.93 eV, or 15% of HSE06's binding energy", "all_give_the_reaction_with_the_elements_one_sign": true}, "bare_at_mid-gap_in_HSE06": [{"charge": "+2", "net_spin_moment_mu_B": 0, "atoms": [{"atom": "Al162", "bonds_angstrom": {"O259": 1.84, "O230": 1.873, "O262": 1.889, "O270": 1.898, "O231": 1.912}, "iao_charge": 1.34, "iao_charge_in_the_clean_stack": 1.34}, {"atom": "Al181", "bonds_angstrom": {"O240": 1.801, "O210": 1.875, "O250": 1.881, "O253": 1.899, "O233": 1.956}, "iao_charge": 1.32, "iao_charge_in_the_clean_stack": 1.28}, {"atom": "Al152", "bonds_angstrom": {"O261": 1.731, "O255": 1.791, "O217": 1.799, "O266": 1.821}, "bond_angles_degrees": [91.6, 96.9, 103.1, 104.1, 110.9, 139.3], "iao_charge": 1.33, "iao_charge_in_the_clean_stack": 1.26}, {"atom": "Al151", "bonds_angstrom": {"O229": 1.734, "O218": 1.777, "O208": 1.78, "O257": 1.798}, "bond_angles_degrees": [91.1, 100.9, 111.3, 113.0, 118.1, 118.2], "iao_charge": 1.37, "iao_charge_in_the_clean_stack": 1.33}, {"atom": "O259", "bonds_angstrom": {"Al162": 1.84, "Al168": 1.841, "Al164": 1.974}, "bond_angles_degrees": [90.6, 126.6, 132.4], "iao_charge": -0.9, "iao_charge_in_the_clean_stack": -0.92}, {"atom": "O233", "bonds_angstrom": {"Ga56": 1.848, "Al179": 1.852, "Al181": 1.956}, "bond_angles_degrees": [100.3, 114.5, 120.8], "iao_charge": -0.82, "iao_charge_in_the_clean_stack": -0.81}, {"atom": "Al193", "bonds_angstrom": {"O246": 1.849, "O221": 1.862, "O264": 1.88, "O232": 1.949, "O266": 2.015}, "iao_charge": 1.32, "iao_charge_in_the_clean_stack": 1.28}, {"atom": "O261", "bonds_angstrom": {"Al152": 1.731, "Al175": 1.779}, "bond_angles_degrees": [111.2], "iao_charge": -0.89, "iao_charge_in_the_clean_stack": -0.85}], "distances_across_the_defect_angstrom": {"Al181–Al152": 3.77, "Al162–Al152": 4.25, "Al162–Al181": 4.36}, "new_bonds_angstrom": {"Al162–O259": 1.84}, "broken_bonds_angstrom": {"Al151–O259": 2.78, "Al152–O233": 2.55, "Al193–O261": 2.84}, "largest_move_of_a_host_atom_angstrom": {"within 5 Å": 0.78, "beyond": 0.27}, "included_correction_for_periodic_images_eV": 0.47}], "passivated_in_HSE06": [{"charge": "+4", "net_spin_moment_mu_B": 0, "atoms": [{"atom": "H271", "bonds_angstrom": {"O248": 0.965}, "iao_charge": 0.39}, {"atom": "H272", "bonds_angstrom": {"O261": 0.984}, "iao_charge": 0.39}, {"atom": "Al162", "bonds_angstrom": {"O259": 1.831, "O262": 1.861, "O230": 1.885, "O270": 1.907, "O231": 1.916}, "iao_charge": 1.35, "iao_charge_in_the_clean_stack": 1.34}, {"atom": "Al181", "bonds_angstrom": {"O240": 1.778, "O250": 1.792, "O210": 1.837, "O253": 1.866}, "bond_angles_degrees": [93.8, 95.5, 98.1, 102.4, 113.3, 143.3], "iao_charge": 1.35, "iao_charge_in_the_clean_stack": 1.28}, {"atom": "Al152", "bonds_angstrom": {"O255": 1.765, "O233": 1.781, "O266": 1.792, "O261": 1.809}, "bond_angles_degrees": [90.8, 100.8, 109.5, 115.6, 117.1, 117.6], "iao_charge": 1.34, "iao_charge_in_the_clean_stack": 1.26}, {"atom": "Al151", "bonds_angstrom": {"O229": 1.723, "O208": 1.775, "O218": 1.778, "O257": 1.801}, "bond_angles_degrees": [91.9, 99.8, 110.9, 113.6, 117.8, 119.2], "iao_charge": 1.38, "iao_charge_in_the_clean_stack": 1.33}, {"atom": "O259", "bonds_angstrom": {"Al168": 1.828, "Al162": 1.831, "Al164": 1.987}, "bond_angles_degrees": [92.5, 123.6, 134.0], "iao_charge": -0.9, "iao_charge_in_the_clean_stack": -0.92}, {"atom": "O217", "bonds_angstrom": {"Al197": 1.756, "Al175": 1.813, "Al194": 1.927}, "bond_angles_degrees": [95.8, 115.2, 134.0], "iao_charge": -0.9, "iao_charge_in_the_clean_stack": -0.89}], "distances_across_the_defect_angstrom": {"Al181–Al152": 3.46, "Al162–Al181": 4.45, "Al162–Al152": 4.77}, "new_bonds_angstrom": {"Al162–O259": 1.83, "Al175–O217": 1.81, "O248–H271": 0.96, "O261–H272": 0.98}, "broken_bonds_angstrom": {"Al151–O259": 2.82, "Al152–O217": 2.88, "Al154–O210": 2.58, "Al175–O248": 2.57, "Al179–O261": 2.97, "Al181–O233": 2.43, "Al193–O261": 3.24}, "largest_move_of_a_host_atom_angstrom": {"within 5 Å": 1.01, "beyond": 0.32}, "included_correction_for_periodic_images_eV": 1.74, "near_atoms_angstrom": {"H272": [0.85, -0.99, -0.74], "O261": [-0.04, -1.34, -0.98], "O230": [-1.64, 0.17, 0.91], "Al175": [-1.25, -1.43, 0.33], "H271": [0.23, -0.36, 2.09], "O248": [0.87, -0.98, 1.72], "O270": [0.33, 2.41, 0.72], "Al162": [-1.52, 2.0, 0.48], "O210": [2.39, -0.47, -1.09], "Al181": [1.97, 1.02, -2.09], "Al152": [-0.47, -1.36, -2.74], "O212": [-1.02, -2.77, 1.45], "O217": [-2.56, -1.9, -0.83], "O255": [-1.66, -0.11, -3.07], "O250": [2.45, 2.36, -1.01], "O253": [0.56, 1.88, -2.97], "O233": [1.23, -1.03, -3.17], "O262": [-3.11, 1.83, -0.48], "Al174": [2.42, -0.53, 2.75], "Al164": [-3.07, 0.34, 2.05], "O259": [-2.32, 2.18, 2.12], "O231": [-1.32, 3.56, -0.61], "Al173": [0.51, -2.76, 2.65], "Al153": [-1.13, 1.52, -3.64], "O213": [1.33, 0.41, 4.01], "O266": [-1.0, -3.06, -2.93], "O207": [-0.35, -1.77, 4.05], "Al197": [-4.19, -1.83, -0.18], "O257": [-2.67, -0.13, 3.73], "O240": [3.49, 1.05, -3.01], "Al194": [-2.86, -3.44, -1.95], "Al151": [-2.57, 1.32, 4.79], "Al168": [-3.12, 3.56, 3.0], "O208": [-0.97, 1.88, 5.29], "O218": [-3.81, 2.52, 4.34], "O229": [-2.86, 0.59, 6.33]}}, {"charge": "+3", "net_spin_moment_mu_B": 1, "atoms": [{"atom": "H271", "bonds_angstrom": {"O248": 0.976}, "iao_charge": 0.41}, {"atom": "H272", "bonds_angstrom": {"Al181": 1.937}, "iao_charge": 0.06}, {"atom": "Al162", "bonds_angstrom": {"O259": 1.845, "O262": 1.878, "O230": 1.886, "O231": 1.905, "O270": 1.91}, "iao_charge": 1.34, "iao_charge_in_the_clean_stack": 1.34}, {"atom": "Al181", "bonds_angstrom": {"O240": 1.847, "O250": 1.888, "O210": 1.903, "O253": 1.913, "H272": 1.937, "O233": 2.095}, "iao_charge": 1.18, "iao_charge_in_the_clean_stack": 1.28}, {"atom": "Al152", "bonds_angstrom": {"O261": 1.748, "O255": 1.777, "O266": 1.817, "O217": 1.849}, "bond_angles_degrees": [90.3, 96.6, 96.7, 111.1, 113.2, 133.4], "iao_charge": 1.33, "iao_charge_in_the_clean_stack": 1.26}, {"atom": "Al151", "bonds_angstrom": {"O229": 1.729, "O218": 1.78, "O208": 1.78, "O257": 1.804}, "bond_angles_degrees": [91.5, 100.1, 111.9, 112.4, 117.7, 119.2], "iao_charge": 1.37, "iao_charge_in_the_clean_stack": 1.33}, {"atom": "O259", "bonds_angstrom": {"Al168": 1.819, "Al162": 1.845, "Al164": 1.992}, "bond_angles_degrees": [91.8, 124.5, 132.8], "iao_charge": -0.9, "iao_charge_in_the_clean_stack": -0.92}, {"atom": "O233", "bonds_angstrom": {"Al179": 1.845, "Ga56": 1.856, "Al181": 2.095}, "bond_angles_degrees": [99.1, 112.3, 118.2], "iao_charge": -0.81, "iao_charge_in_the_clean_stack": -0.81}], "distances_across_the_defect_angstrom": {"Al181–Al152": 3.62, "Al162–Al152": 4.33, "Al162–Al181": 4.33}, "new_bonds_angstrom": {"Al162–O259": 1.84, "Al181–H272": 1.94, "O248–H271": 0.98}, "broken_bonds_angstrom": {"Al151–O259": 2.8, "Al152–O233": 2.39, "Al173–O248": 2.46, "Al179–O261": 2.73, "Al193–O261": 3.22}, "largest_move_of_a_host_atom_angstrom": {"within 5 Å": 0.87, "beyond": 0.31}, "hirshfeld_spins": {"H272": 0.32, "O261": 0.25, "Al181": 0.17}, "hyperfine_couplings_MHz": [{"atom": "H272", "isotope": "H-1", "isotropic": 706.9, "principal_values": [694.3, 695.6, 730.9]}, {"atom": "O261", "isotope": "O-17", "isotropic": -154.0, "principal_values": [-238.0, -112.1, -111.7]}, {"atom": "Al181", "isotope": "Al-27", "isotropic": 149.1, "principal_values": [134.0, 134.1, 179.0]}, {"atom": "O210", "isotope": "O-17", "isotropic": -25.0, "principal_values": [-35.0, -20.0, -19.9]}], "localised_orbitals": [{"eV": 0.94, "spin": "up", "filling": 1.0, "share_on_the_near_atoms": 0.91, "largest_shares": {"H272": 0.44, "O261": 0.26}}, {"eV": 4.01, "spin": "down", "filling": 0.0, "share_on_the_near_atoms": 0.83, "largest_shares": {"H272": 0.4, "O261": 0.19, "Al181": 0.08}}], "included_correction_for_periodic_images_eV": 0.9}, {"charge": "+2", "net_spin_moment_mu_B": 0, "atoms": [{"atom": "H271", "bonds_angstrom": {"O248": 0.971}, "iao_charge": 0.41}, {"atom": "H272", "bonds_angstrom": {"Al152": 1.766, "Al175": 1.9}, "bond_angles_degrees": [89.1], "iao_charge": -0.26}, {"atom": "Al162", "bonds_angstrom": {"O259": 1.864, "O262": 1.887, "O230": 1.892, "O270": 1.912, "O231": 1.923}, "iao_charge": 1.34, "iao_charge_in_the_clean_stack": 1.34}, {"atom": "Al181", "bonds_angstrom": {"O240": 1.821, "O250": 1.869, "O210": 1.873, "O253": 1.897, "O233": 2.117}, "iao_charge": 1.32, "iao_charge_in_the_clean_stack": 1.28}, {"atom": "Al152", "bonds_angstrom": {"H272": 1.766, "O255": 1.837, "O266": 1.891, "O261": 1.905, "O233": 1.976, "O217": 2.056}, "iao_charge": 1.17, "iao_charge_in_the_clean_stack": 1.26}, {"atom": "Al151", "bonds_angstrom": {"O229": 1.732, "O218": 1.772, "O208": 1.781, "O257": 1.793}, "bond_angles_degrees": [91.3, 100.0, 111.9, 112.5, 118.1, 118.7], "iao_charge": 1.37, "iao_charge_in_the_clean_stack": 1.33}, {"atom": "O259", "bonds_angstrom": {"Al168": 1.826, "Al162": 1.864, "Al164": 1.995}, "bond_angles_degrees": [90.0, 125.6, 134.3], "iao_charge": -0.9, "iao_charge_in_the_clean_stack": -0.92}], "distances_across_the_defect_angstrom": {"Al181–Al152": 3.36, "Al162–Al152": 4.24, "Al162–Al181": 4.27}, "new_bonds_angstrom": {"Al152–H272": 1.77, "Al162–O259": 1.86, "Al175–H272": 1.9, "O248–H271": 0.97}, "broken_bonds_angstrom": {"Al151–O259": 2.79}, "largest_move_of_a_host_atom_angstrom": {"within 5 Å": 0.77, "beyond": 0.25}, "localised_orbitals": [{"eV": -0.18, "spin": "both", "filling": 1.0, "share_on_the_near_atoms": 0.64, "largest_shares": {"H272": 0.28, "O234": 0.12, "O230": 0.11, "O261": 0.1}}], "included_correction_for_periodic_images_eV": 0.48}], "hydrogen's_vibrations_in_r²SCAN": {"charge": "+4", "stretches_with_only_that_bond's_atoms_moving_per_cm": [{"bond": "O261–H272", "length_angstrom": 0.989, "with_H": {"harmonic": 3227, "anharmonic_fundamental": 2899}, "with_D": {"harmonic": 2349, "anharmonic_fundamental": 2177}}], "harmonic_modes_of_its_H_with_all_other_atoms_held_per_cm": [680, 939, 966, 1060, 3127, 3602], "their_zero_point_energy_eV": {"H": 0.643, "D": 0.455}}, "higher_forms_with_the_passivant": {"charge +4": {"r²SCAN": [{"eV_higher": 0.11, "net_spin_moment_mu_B": 0, "new_bonds_angstrom": {"Al162–O259": 1.83, "O248–H271": 0.98, "O261–H272": 1.01}, "broken_bonds_angstrom": {"Al151–O259": 2.82, "Al154–O210": 2.56, "Al173–O248": 2.52, "Al179–O261": 2.89, "Al181–O233": 2.47, "Al193–O261": 3.28}}, {"eV_higher": 0.22, "net_spin_moment_mu_B": 0, "new_bonds_angstrom": {"Al162–O259": 1.84, "O213–H271": 0.98, "O261–H272": 1.0}, "broken_bonds_angstrom": {"Al151–O259": 2.81, "Al152–O233": 2.43, "Al154–O210": 2.52, "Al179–O261": 2.97, "Al193–O261": 3.37}}, {"eV_higher": 0.54, "net_spin_moment_mu_B": 0, "new_bonds_angstrom": {"Al162–O259": 1.8, "Al163–O202": 2.04, "Al165–O232": 2.12, "O231–H272": 0.99, "O248–H271": 0.98}, "broken_bonds_angstrom": {"Al151–O259": 2.72, "Al173–O248": 2.32, "Al193–O261": 2.63}}, {"eV_higher": 0.82, "net_spin_moment_mu_B": 0, "new_bonds_angstrom": {"Al162–O259": 1.8, "Al163–O202": 2.04, "Al165–O232": 2.13, "O213–H271": 0.98, "O231–H272": 0.99}, "broken_bonds_angstrom": {"Al151–O259": 2.72, "Al152–O233": 2.46, "Al193–O261": 2.76}}, {"eV_higher": 0.93, "net_spin_moment_mu_B": 0, "new_bonds_angstrom": {"Al162–O259": 1.83, "O248–H271": 0.98, "O253–H272": 1.0}, "broken_bonds_angstrom": {"Al151–O259": 2.82, "Al152–O233": 2.41, "Al173–O248": 2.46, "Al193–O261": 2.73}}, {"eV_higher": 1.15, "net_spin_moment_mu_B": 0, "new_bonds_angstrom": {"Al162–O259": 1.81, "O230–H272": 1.0, "O261–H271": 1.01}, "broken_bonds_angstrom": {"Al151–O259": 2.84, "Al154–O210": 2.57, "Al179–O261": 2.93, "Al181–O233": 2.51, "Al193–O261": 3.31}}, {"eV_higher": 1.32, "net_spin_moment_mu_B": 0, "new_bonds_angstrom": {"O145–H272": 1.0, "Al162–O259": 1.82, "O261–H271": 1.0}, "broken_bonds_angstrom": {"Al151–O259": 2.8, "Al152–O233": 2.63, "Al154–O210": 2.52, "Al179–O261": 2.98, "Al193–O261": 3.39}}, {"eV_higher": 1.83, "net_spin_moment_mu_B": 0, "new_bonds_angstrom": {"O139–Al185": 2.24, "Al162–O259": 1.85, "O230–H271": 0.98, "O253–H272": 1.0}, "broken_bonds_angstrom": {"Al151–O259": 2.95, "Al164–O230": 3.23}}, {"eV_higher": 2.56, "net_spin_moment_mu_B": 0, "new_bonds_angstrom": {"Ga56–O103": 1.99, "Al162–O259": 1.83, "O233–H272": 0.98, "O253–H271": 1.02}, "broken_bonds_angstrom": {"Ga56–O233": 3.12, "Al151–O259": 2.8, "Al193–O261": 2.5}}]}, "charge +3": {"HSE06": [{"eV_higher": 0.19, "net_spin_moment_mu_B": 1, "new_bonds_angstrom": {"Al162–O259": 1.84, "O248–H271": 0.97}, "broken_bonds_angstrom": {"Al151–O259": 2.81, "Al173–O248": 2.44, "Al193–O261": 2.72}}], "r²SCAN": [{"eV_higher": 0.09, "net_spin_moment_mu_B": 1, "new_bonds_angstrom": {"Al162–O259": 1.84, "O248–H271": 0.98}, "broken_bonds_angstrom": {"Al151–O259": 2.82, "Al173–O248": 2.45, "Al193–O261": 2.67}}, {"eV_higher": 0.41, "net_spin_moment_mu_B": 1, "new_bonds_angstrom": {"Al162–O259": 1.87, "O248–H271": 0.98, "O253–H272": 1.0}, "broken_bonds_angstrom": {"Al151–O259": 2.83, "Al173–O248": 2.34}}]}, "charge +2": {"r²SCAN": [{"eV_higher": 0.04, "net_spin_moment_mu_B": 0, "new_bonds_angstrom": {"Al162–H272": 1.74, "O248–H271": 0.98}, "broken_bonds_angstrom": {"Al173–O248": 2.47, "Al193–O261": 2.5}}, {"eV_higher": 0.36, "net_spin_moment_mu_B": 0, "new_bonds_angstrom": {"Al162–O259": 1.91, "Al181–H272": 1.73, "O213–H271": 0.98}, "broken_bonds_angstrom": {"Al151–O259": 2.81}}, {"eV_higher": 0.57, "net_spin_moment_mu_B": 0, "new_bonds_angstrom": {"Al152–H272": 1.77, "Al162–O259": 1.85, "Al175–H272": 1.86, "O230–H271": 0.98}, "broken_bonds_angstrom": {"Al151–O259": 2.81}}, {"eV_higher": 0.74, "net_spin_moment_mu_B": 0, "new_bonds_angstrom": {"Al162–H272": 1.69, "O230–H271": 0.98}}, {"eV_higher": 3.61, "net_spin_moment_mu_B": 0, "new_bonds_angstrom": {"O145–H271": 1.03, "O270–H272": 0.97}, "broken_bonds_angstrom": {"Al162–O270": 2.54}}, {"eV_higher": 3.69, "net_spin_moment_mu_B": 0, "new_bonds_angstrom": {"O262–H272": 0.97, "O270–H271": 0.98}}, {"eV_higher": 3.89, "net_spin_moment_mu_B": 0, "new_bonds_angstrom": {"O144–H272": 1.32, "O230–H271": 0.99, "O253–H272": 1.11}}, {"eV_higher": 4.41, "net_spin_moment_mu_B": 0, "new_bonds_angstrom": {"O144–H271": 1.05, "O145–H272": 1.03}}]}}, "charges_tried_and_not_held_with_the_passivant": {"r²SCAN": {"0": "an electron lay in the stack's own empty states, wholly or in part"}}, "run_times": ["r²SCAN relaxation in our DFT code, 37 runs (269 to 271 atoms): 60 to 1,188 s each on 16 vCPUs (AMD EPYC, Intel Xeon, Intel Xeon 6975P-C).", "search of the defect's forms with the learned potential PET-MAD, 6 runs (269 to 271 atoms): 259 to 518 s each on 16 vCPUs (AMD EPYC, Intel Xeon).", "r²SCAN single point with a search for lower states in our DFT code, 4 runs (270 to 271 atoms): 108 to 358 s each on 16 vCPUs (AMD EPYC, AMD EPYC 9755, Intel Xeon, Intel Xeon Platinum 8488C).", "r²SCAN rough single points on the proposed forms in our DFT code, 18 runs (269 to 271 atoms): 40 to 265 s each on 16 vCPUs (AMD EPYC, AMD EPYC 9755, Intel Xeon, Intel Xeon 6975P-C).", "r²SCAN relaxation in our DFT code, 41 runs (269 to 271 atoms): 10 to 34 s each on one H100.", "relaxations with a learned potential, and not DFT, 19 runs (269 to 271 atoms): 8 to 32 s each on one shared H100.", "r²SCAN single point with a search for lower states in our DFT code, 7 runs (269 to 271 atoms): 11 to 16 s each on one H100.", "HSE06 relaxation in our DFT code (270 atoms): 278 s on 16 vCPUs (AMD EPYC).", "HSE06 single point with a search for lower states in our DFT code (270 atoms): 558 s on 32 vCPUs (AMD EPYC).", "HSE06 relaxation in our DFT code, 12 runs (269 to 271 atoms): 15 to 35 s each on one H100.", "HSE06 single point with a search for lower states in our DFT code, 9 runs (269 to 271 atoms): 35 to 43 s each on one H100.", "HISS single point with a search for lower states in our DFT code, 6 runs (269 to 271 atoms): 49 to 74 s each on one H100.", "HISS single point with a search for lower states in our DFT code (270 atoms): 734 s on 32 vCPUs (AMD EPYC).", "TASK single point with a search for lower states in our DFT code, 6 runs (269 to 271 atoms): 11 to 16 s each on one H100.", "TASK single point with a search for lower states in our DFT code (270 atoms): 107 s on 16 vCPUs (AMD EPYC).", "r²SCAN displacements of hydrogen in our DFT code (271 atoms): 1,004 s on 16 vCPUs (AMD EPYC 9755)."]}